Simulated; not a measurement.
{"formula": "Hg6Si2O7", "space_group": "C2/m", "property": "spin–orbit splittings at the band edges", "method": {"name": "r²SCAN with spin–orbit coupling", "program": "dft", "known_error": "In our tests on 11 semiconductors with no atom heavier than tellurium, r²SCAN's split-off energies were typically 5% under the measured ones (in Carrier and Wei, arXiv:cond-mat/0403409), while its gaps are usually too narrow, and its spin splittings have had only one test against measurement (Sakano et al., arXiv:1205.3005)."}, "notes": ["The bands, and so the gap, were made self-consistent with spin–orbit coupling, with no atom moved.", "The crystal has an inversion, which with time reversal keeps every level twofold, so no band's spins are split.", "Coordinates of k are in the reciprocal axes of the conventional cell.", "The remaining notes are on the crystal's structure and ground state.", "The gap in r²SCAN is typically 20 to 30% too narrow, by our tests."], "structure": {"cell": {"a": 11.818, "b": 7.634, "c": 6.1, "beta": 111.57}, "sites": [["Hg", "4i", 0.3853, 0, 0.9528], ["Hg", "8j", 0.116, 0.26, 0.5831], ["Si", "4i", 0.1474, 0, 0.1031], ["O", "2a", 0, 0, 0], ["O", "4i", 0.1944, 0, 0.8805], ["O", "8j", 0.1937, 0.1766, 0.262]], "relaxed_in": "r²SCAN", "starting_structure": "a measured one from the Crystallography Open Database"}, "values": {"r²SCAN_gap_without_the_coupling_eV": 1.83, "r²SCAN_gap_with_the_coupling_eV": 1.84, "valence_top_at": "near k = (0.42, 0.5, 0)", "conduction_bottom_at": "near k = (0.58, 0, 0.17)", "valence_spin_splitting_meV": 0, "valence_spin_splitting_coefficient_α_eV_Å": 0, "conduction_spin_splitting_meV": 0, "conduction_spin_splitting_coefficient_α_eV_Å": 0}, "ground_state": {"method": "r²SCAN", "program": "dft", "energy_above_hull_meV_per_atom": 0, "magnetic_order": "none"}, "notes_on_the_results": {"notes": ["Without the coupling, neither edge is a threefold level that lies clear of the other bands, so no split-off energy is given."]}, "run_times": {"this_property": ["r²SCAN+SOC single point with band energies (15 atoms, 36 k-points, with a search for the band edges over many further k-points): 15 s on 16 vCPUs (AMD EPYC)."]}}